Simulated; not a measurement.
{"subject": "A step of wet etching: the In–O bond of In(OH)₂(H₂O)–OGa(OH)₂(H₂O), attacked in water by HF, with 3 further water molecules", "context": "The cluster is a free molecule that stands for one site of an oxide of In, Ga, Zn or Sn, such as IGZO or ITO, with no lattice to hold it. A metal starts with at most four neighbours here, fewer than it has in many solids, and so may react far more easily than its film. Its levels include its uptake of water, which is taken to be fast, so they aren't like for like with a nonmetal's. It can take up only the case's own few waters, which it shares with any second metal, so it may still have too few. The etchant is met in dilute HF. Clusters and etchants are crossed systematically, so this needn't be a workable etch, and one step's rate isn't a film's etch rate.", "cluster_smiles": "[OH][Ga]([OH])(<-[OH2])[O:2][In:1]([OH])([OH])<-[OH2]", "etchant_smiles": "[FH:3]", "numbered_atoms": "1 is the centre, 2 leaves it, and 3 or an atom like it attacks. Protons on N, O, S and halogens are free to move, so the names are of the starting forms.", "total_charge": 0, "method": {"search": "A learned potential (OrbMol-v2), with a correction for the solvent that we fitted to DFT, searched at random for the complexes, intermediates and saddles, with protons passing directly or by way of the other molecules. It kept only paths on which the named etchant breaks the named bond, though a water may bind the centre too, and which leave the cluster's other bonds whole. So an attack by another of the molecules, on another bond or on a capping group may be faster. It also left out structures with a further bridge to a metal, which can be much lower. Most of that search ran on a quicker network that we taught to copy the potential, which then refined the lowest. A second search tried more of the waters on each metal, and other ways of sharing them and their protons, at the minima and saddles of the likelier paths, and a third did so again at those that then seemed to decide the barrier. DFT converged those that seemed clearly lower, and ωB97M-V chose among them. B3LYP-D4 binds each of a metal's ligands about 10 kJ/mol more weakly than ωB97M-V. That, and its liking for H₃O⁺, were then allowed for in choosing those forms, the paths and the side wells. All structures are closed shells, so no path by way of radicals, or of the solid's own electrons and holes, was searched.", "structures_and_vibrations": "B3LYP-D4 in PySCF, in a C-PCM continuum of water with SMD's radii (but at least 2 Å for metals), then converged the lowest candidates, followed each saddle downhill to both its ends by relaxations in short steps, and gave the vibrations, by differences of its forces. Its basis is def2-SVP on H to F, and def2-TZVP on heavier atoms without the main groups' f functions, with diffuse functions on N, chalcogens and halogens. Every structure, vibration and energy here is from DFT or beyond. ", "energies": "Final energies are single points by PySCF, in the def2-TZVPD basis with density fitting, in SMD's continuum of water at 25 °C, with SMD18's radii for Br and I and at least 2 Å for each metal. Elements past Kr have def2's scalar-relativistic core potentials, and there is no other relativity, no spin–orbit coupling and no counterpoise correction. The second continuum is C-PCM, with 1.2 times the van der Waals radii (1.32 Å for H, and at least 2.4 Å for metals) and no surface tensions. The values in a vacuum are on the same structures. There most ions with two or more negative charges don't bind their last electrons, which only the basis holds in. CCSD(T) is a composite estimate of its basis limit in a vacuum, with ωB97M-V's solvation energy added: Hartree–Fock in quadruple zeta, MP2's correlation extrapolated from triple and quadruple zeta (both by PySCF), and Psi4's DLPNO-CCSD(T) less its local MP2 in triple zeta, with its normal cut-offs, but for a tight one on pairs and looser ones on triples. The bases are jun-cc-pV(n+d)Z for H, B to F and Al to Cl, cc-pwCVnZ for the d block, and aug-cc-pwCVnZ less its highest diffuse shell for the heavier p block, with core potentials from Cu on. The d block's outer cores and the heavier p block's d shells are correlated, and other cores are frozen. On 14 small reactions of ours, the local approximation was 0.014 eV (0.6% of their mean size) from canonical CCSD(T) on average, and at most 0.04 eV (3%), and bound every complex a little too weakly.", "charges_and_bond_orders": "Charges, Wiberg's bond orders (both in intrinsic atomic orbitals) and frontier levels are ωB97M-V's in SMD. Atoms are numbered by their lines in that point's own structure, and angles are in degrees.", "free_energies": "A free energy adds to each method's energy the zero-point and thermal terms of a rigid rotor and harmonic oscillator, with Grimme's free-rotor entropy for soft modes, at 1 mol/L. Each state is the lowest arrangement that was found for it, with no symmetry number or entropy of conformers, so values are for one bond. Changes of conformer and of hydrogen bonds, the moves of protons away from an intermediate's centre or within the reactants' and products' complexes, and a metal's uptake of water are all taken to be fast.", "barriers_and_rates": "The barrier is the largest rise in free energy along the path, from the separate reactants, their complex, or any intermediate that is reached before that rise's top. B3LYP-D4, with estimated thermal terms, judges which minima off the path are so reached. But where such a minimum seemed deep enough to raise the barrier, and its way in lay within about 30 kJ/mol of that top, ωB97M-V at 25 °C settles it for all methods. Every method's barrier is along the path that is lowest by ωB97M-V, which needn't be its own lowest. Rates are Eyring's, with no tunnelling or recrossing. The continuum is that of pure water at 25 °C at every temperature, which is a rough stand-in for a hot or concentrated bath, and its own entropy is counted in the energy. Bringing molecules together costs a gas's entropy here, so a barrier from the separate reactants probably grows too fast with temperature, by roughly 15 kJ/mol in 100 K, and these rates give no reliable activation energy."}, "known_errors": "These calculations missed their check against measurements, in every method. On 31 measured rates of molecules in water, ωB97M-V's barriers are 13 kJ/mol (17%) off on average, which is over a hundredfold in rate. It orders 49 of 53 clearly different pairs of molecules' rates rightly, but its differences are about as far off as the measured ones are large. Against 19 etch rates of Si, Ge and their compounds, each taken as one site's barrier, it's 27 kJ/mol (30%) off, and orders only 16 of 21 clear pairs rightly, so it doesn't predict selectivities. Its 22 activation energies are 30 kJ/mol (51%) too low on average. No molecule tested an oxidation, fluoride's attack on Si, or any bond of Si or Ge but Si–O, and nothing tested HfO₂, ZrO₂, a low-k film or any III–V compound but AlN. For metals, ωB97M-V's barriers are 15 kJ/mol (29%) too low on average for eight exchanges on dissolved Al and Ga. Against nine etch rates of metals' oxides they are 44 (54%) too low, and order only 8 of 14 clear pairs rightly. In our own tests, three new searches in place of the one, with an earlier and less thorough way of following them up, moved 102 barriers by 4 kJ/mol (6%) on average, 13 of them by over 10, and by at most 26. Converging and vibrating the structures again in a triple-zeta basis on every atom moved 21 smaller cases' barriers by 1.2 kJ/mol (1.4%) on average, and by at most 4. The forces leave out the grid's response. Adding it, on a finer grid, moved 34 structures' free energies by 0.3 kJ/mol on average (0.4% of a typical barrier), and by at most 3.", "separate_reactants": {"about": "The zero of every level is the cluster alone at 1 mol/L, and the etchant together with its waters at 1 mol/L, each in the continuum. The cluster's form has OH(Ga) and OH(Ga)(In) in place of the named form's O(Ga)(In) and OH₂(Ga), since none was found that is clearly lower by ωB97M-V. Its metal has taken up no more water there, so the other levels include any that it then binds.", "cluster": {"centre": "In6", "centre's_charge": 1.69, "centre's_neighbours": [{"atoms": "In6–O5", "group": "OH(Ga), which leaves", "length_ang": 2.148, "bond_order": 0.37, "charge": -0.87, "hydrogen_bonds_accepted": 0}, {"atoms": "In6–O7", "group": "OH", "length_ang": 2.02, "bond_order": 0.67, "charge": -0.96, "hydrogen_bonds_accepted": 0, "angle_from_the_leaving_atom": 115}, {"atoms": "In6–O8", "group": "OH", "length_ang": 2.031, "bond_order": 0.64, "charge": -1.0, "hydrogen_bonds_accepted": 0, "angle_from_the_leaving_atom": 100}, {"atoms": "In6–O9", "group": "OH₂", "length_ang": 2.21, "bond_order": 0.32, "charge": -0.75, "hydrogen_bonds_accepted": 0, "angle_from_the_leaving_atom": 90}], "highest_filled_eV": -10.788, "lowest_empty_eV": -0.016}, "etchant_with_its_waters": {"molecules": "HF + 3 H₂O", "highest_filled_eV": -11.694}}, "mechanism": "binding first: the metal takes a new group, beside its waters or in place of one, and the bond breaks afterwards", "lowest_path_found": [{"point": "the reactants' complex", "molecules": "GaInH₁₃O₉⁺ + F⁻ + H₂O", "free_energy_at_25_C_kJ_per_mol": {"ωB97M-V": -66.2, "PBE0-D3(BJ)": -58.0, "r²SCAN-D4": -74.9, "LC-ωPBE-D3(BJ)": -63.1, "ωB97M-V in C-PCM": -80.1}, "energy_without_thermal_terms_by_ωB97M-V_kJ_per_mol": -134.7, "centre": "In6", "centre's_charge": 1.61, "centre's_neighbours": [{"atoms": "In6–O5", "group": "OH(Ga), which leaves", "length_ang": 2.16, "bond_order": 0.37, "charge": -0.88, "hydrogen_bonds_accepted": 0}, {"atoms": "In6–O7", "group": "OH₂", "length_ang": 2.26, "bond_order": 0.29, "charge": -0.75, "hydrogen_bonds_accepted": 0, "angle_from_the_leaving_atom": 86}, {"atoms": "In6–O8", "group": "OH₂", "length_ang": 2.258, "bond_order": 0.29, "charge": -0.74, "hydrogen_bonds_accepted": 0, "angle_from_the_leaving_atom": 87}, {"atoms": "In6–O9", "group": "OH", "length_ang": 2.065, "bond_order": 0.58, "charge": -1.0, "hydrogen_bonds_accepted": 0, "angle_from_the_leaving_atom": 176}, {"atoms": "In6–O11", "group": "OH₂", "length_ang": 2.252, "bond_order": 0.29, "charge": -0.74, "hydrogen_bonds_accepted": 0, "angle_from_the_leaving_atom": 88}, {"atoms": "In6–O12", "group": "OH₂", "length_ang": 2.259, "bond_order": 0.29, "charge": -0.74, "hydrogen_bonds_accepted": 0, "angle_from_the_leaving_atom": 85}]}, {"point": "saddle 1", "what": "Between the two ends of its descents, In6–F10 forms and In6–O8 breaks.", "unstable_mode_per_cm": "118i", "that_mode_mostly_changes": ["In6–F10"], "free_energy_at_25_C_kJ_per_mol": {"ωB97M-V": -31.9, "PBE0-D3(BJ)": -17.3, "r²SCAN-D4": -38.4, "LC-ωPBE-D3(BJ)": -23.8, "ωB97M-V in C-PCM": -48.6}, "energy_without_thermal_terms_by_ωB97M-V_kJ_per_mol": -104.1, "centre": "In6", "centre's_charge": 1.59, "centre's_neighbours": [{"atoms": "In6–O5", "group": "OH(Ga), which leaves", "length_ang": 2.165, "bond_order": 0.36, "charge": -0.85, "hydrogen_bonds_accepted": 0}, {"atoms": "In6–O7", "group": "OH₂", "length_ang": 2.277, "bond_order": 0.28, "charge": -0.76, "hydrogen_bonds_accepted": 0, "angle_from_the_leaving_atom": 88}, {"atoms": "In6–O8", "group": "OH₂", "length_ang": 2.331, "bond_order": 0.24, "charge": -0.76, "hydrogen_bonds_accepted": 0, "angle_from_the_leaving_atom": 87}, {"atoms": "In6–O9", "group": "OH", "length_ang": 2.059, "bond_order": 0.6, "charge": -0.99, "hydrogen_bonds_accepted": 0, "angle_from_the_leaving_atom": 173}, {"atoms": "In6–F10", "group": "F", "length_ang": 2.601, "bond_order": 0.15, "charge": -0.74, "hydrogen_bonds_accepted": 2, "angle_from_the_leaving_atom": 82}, {"atoms": "In6–O11", "group": "OH₂", "length_ang": 2.306, "bond_order": 0.26, "charge": -0.74, "hydrogen_bonds_accepted": 0, "angle_from_the_leaving_atom": 91}, {"atoms": "In6–O12", "group": "OH₂", "length_ang": 2.291, "bond_order": 0.27, "charge": -0.74, "hydrogen_bonds_accepted": 0, "angle_from_the_leaving_atom": 86}]}, {"point": "intermediate 1", "what": "an intermediate with the bond whole, and a new group other than water on the metal", "molecules": "GaInH₁₁O₈F + 2 H₂O", "free_energy_at_25_C_kJ_per_mol": {"ωB97M-V": -76.3, "PBE0-D3(BJ)": -64.8, "r²SCAN-D4": -81.5, "LC-ωPBE-D3(BJ)": -70.8, "ωB97M-V in C-PCM": -95.8}, "energy_without_thermal_terms_by_ωB97M-V_kJ_per_mol": -147.3, "centre": "In6", "centre's_charge": 1.61, "centre's_neighbours": [{"atoms": "In6–O5", "group": "OH(Ga), which leaves", "length_ang": 2.195, "bond_order": 0.34, "charge": -0.85, "hydrogen_bonds_accepted": 0}, {"atoms": "In6–O8", "group": "OH₂", "length_ang": 2.262, "bond_order": 0.29, "charge": -0.74, "hydrogen_bonds_accepted": 0, "angle_from_the_leaving_atom": 83}, {"atoms": "In6–O9", "group": "OH", "length_ang": 2.098, "bond_order": 0.51, "charge": -0.95, "hydrogen_bonds_accepted": 1, "angle_from_the_leaving_atom": 173}, {"atoms": "In6–F10", "group": "F", "length_ang": 2.072, "bond_order": 0.44, "charge": -0.73, "hydrogen_bonds_accepted": 0, "angle_from_the_leaving_atom": 90}, {"atoms": "In6–O11", "group": "OH₂", "length_ang": 2.247, "bond_order": 0.3, "charge": -0.76, "hydrogen_bonds_accepted": 0, "angle_from_the_leaving_atom": 85}, {"atoms": "In6–O12", "group": "OH₂", "length_ang": 2.298, "bond_order": 0.26, "charge": -0.74, "hydrogen_bonds_accepted": 0, "angle_from_the_leaving_atom": 89}]}, {"point": "saddle 2", "what": "Between the two ends of its descents, In6–O5 breaks.", "unstable_mode_per_cm": "127i", "that_mode_mostly_changes": ["O5–In6"], "free_energy_at_25_C_kJ_per_mol": {"ωB97M-V": -34.3, "PBE0-D3(BJ)": -30.3, "r²SCAN-D4": -43.2, "LC-ωPBE-D3(BJ)": -33.3, "ωB97M-V in C-PCM": -42.6}, "energy_without_thermal_terms_by_ωB97M-V_kJ_per_mol": -102.4, "centre": "In6", "centre's_charge": 1.66, "centre's_neighbours": [{"atoms": "In6–O5", "group": "OH(Ga), which leaves", "length_ang": 3.039, "bond_order": 0.06, "charge": -0.87, "hydrogen_bonds_accepted": 1}, {"atoms": "In6–O7", "group": "OH₂", "length_ang": 2.238, "bond_order": 0.31, "charge": -0.74, "hydrogen_bonds_accepted": 0, "angle_from_the_leaving_atom": 85}, {"atoms": "In6–O8", "group": "OH₂", "length_ang": 2.222, "bond_order": 0.32, "charge": -0.74, "hydrogen_bonds_accepted": 0, "angle_from_the_leaving_atom": 89}, {"atoms": "In6–O9", "group": "OH₂", "length_ang": 2.177, "bond_order": 0.35, "charge": -0.74, "hydrogen_bonds_accepted": 0, "angle_from_the_leaving_atom": 78}, {"atoms": "In6–F10", "group": "F", "length_ang": 2.039, "bond_order": 0.48, "charge": -0.71, "hydrogen_bonds_accepted": 0, "angle_from_the_leaving_atom": 177}, {"atoms": "In6–O13", "group": "OH", "length_ang": 2.058, "bond_order": 0.55, "charge": -0.93, "hydrogen_bonds_accepted": 2, "angle_from_the_leaving_atom": 66}]}, {"point": "the products' complex", "molecules": "InH₉O₅F⁺ + GaH₄O₄⁻ + H₂O", "free_energy_at_25_C_kJ_per_mol": {"ωB97M-V": -61.4, "PBE0-D3(BJ)": -53.9, "r²SCAN-D4": -70.5, "LC-ωPBE-D3(BJ)": -59.7, "ωB97M-V in C-PCM": -81.5}, "energy_without_thermal_terms_by_ωB97M-V_kJ_per_mol": -124.0, "centre": "In6", "centre's_charge": 1.62, "centre's_neighbours": [{"atoms": "In6–O5", "group": "OH(Ga), which leaves", "length_ang": 4.142, "bond_order": 0, "charge": -0.88, "hydrogen_bonds_accepted": 1}, {"atoms": "In6–O7", "group": "OH", "length_ang": 2.102, "bond_order": 0.5, "charge": -0.95, "hydrogen_bonds_accepted": 1}, {"atoms": "In6–O8", "group": "OH₂", "length_ang": 2.285, "bond_order": 0.27, "charge": -0.74, "hydrogen_bonds_accepted": 0}, {"atoms": "In6–O9", "group": "OH₂", "length_ang": 2.229, "bond_order": 0.31, "charge": -0.75, "hydrogen_bonds_accepted": 0}, {"atoms": "In6–F10", "group": "F", "length_ang": 2.072, "bond_order": 0.43, "charge": -0.73, "hydrogen_bonds_accepted": 0}, {"atoms": "In6–O11", "group": "OH₂", "length_ang": 2.235, "bond_order": 0.3, "charge": -0.75, "hydrogen_bonds_accepted": 0}, {"atoms": "In6–O12", "group": "OH₂", "length_ang": 2.209, "bond_order": 0.32, "charge": -0.75, "hydrogen_bonds_accepted": 0}]}], "barrier": {"at_25_C_kJ_per_mol": {"ωB97M-V": 42.0, "PBE0-D3(BJ)": 40.7, "r²SCAN-D4": 38.4, "LC-ωPBE-D3(BJ)": 39.3, "ωB97M-V in C-PCM": 53.2}, "range_over_the_methods_kJ_per_mol": 14.8, "that_range_as_percent_of_ωB97M-V's_barrier": 35, "by_ωB97M-V_it_runs": "from intermediate 1 to saddle 2", "its_parts_by_ωB97M-V_kJ_per_mol": {"energy_in_a_vacuum": 65.9, "the_continuum": -20.9, "zero_point_energy": -4.5, "thermal_enthalpy": -2.3, "minus_T_times_entropy": 3.9}, "the_same_rise_by_the_structures'_B3LYP-D4_kJ_per_mol": 35.6}, "rates": [{"celsius": 25, "barrier_by_ωB97M-V_kJ_per_mol": 42.0, "log10_of_the_rate_per_second_with_1_mol_per_L_of_etchant": {"ωB97M-V": 5.4, "PBE0-D3(BJ)": 5.7, "r²SCAN-D4": 6.1, "LC-ωPBE-D3(BJ)": 5.9, "ωB97M-V in C-PCM": 3.5}}, {"celsius": 80, "barrier_by_ωB97M-V_kJ_per_mol": 43.0, "log10_of_the_rate_per_second_with_1_mol_per_L_of_etchant": {"ωB97M-V": 6.5, "PBE0-D3(BJ)": 6.8, "r²SCAN-D4": 7.0, "LC-ωPBE-D3(BJ)": 7.0, "ωB97M-V in C-PCM": 4.9}}], "net_reaction": {"about": "That bond's reaction with the neutral reagent, between separate molecules in the continuum with no explicit water, each at 1 mol/L but for water, which is pure. The form of [OH][Ga]([OH])(<-[OH2])[O][In]([OH])([OH])<-[OH2] that is used has OH(Ga) and OH(Ga)(In) in place of the named form's O(Ga)(In) and OH₂(Ga), since none was found that is clearly lower by ωB97M-V. Against eight measured equilibria, ωB97M-V's net reactions are 28 kJ/mol (109%) too favourable for the four in which HF replaces a borate's OH, and 6 (47%) off on average for the rest. Against the NBS tables (Wagman et al., J. Phys. Chem. Ref. Data 11, Suppl. 2, 1982), ωB97M-V in SMD hydrates a lone HF 14 kJ/mol (43%) too weakly, and a water 4 kJ/mol (16%) too strongly, which by itself makes the side with HF too high.", "smiles": "F + [OH][Ga]([OH])(<-[OH2])[O][In]([OH])([OH])<-[OH2] >> [OH][Ga]([OH])([OH])<-[OH2] + [OH][In]([OH])(<-[OH2])[F]", "free_energy_at_25_C_kJ_per_mol": {"ωB97M-V": -8.8, "PBE0-D3(BJ)": -3.5, "r²SCAN-D4": -4.2, "LC-ωPBE-D3(BJ)": -9.8, "CCSD(T)": -8.9, "ωB97M-V in C-PCM": 1.9}, "energy_without_thermal_terms_by_ωB97M-V_kJ_per_mol": 20.1}, "other_saddles_or_held_points": {"about": "These are the structures' own B3LYP-D4 energies, with no thermal terms, above the reactants' complex. None is on the paths above.", "list": [{"between": ["the products' complex", "an intermediate with the bond whole, and a new group other than water on the metal"], "is_a_saddle": true, "energy_kJ_per_mol": 38.7, "changing_bonds_ang": ["O–In 3.19"]}, {"between": ["intermediate 1", "an intermediate with the bond whole, and a new group other than water on the metal"], "is_a_saddle": true, "energy_kJ_per_mol": 40.8, "changing_bonds_ang": ["O–In 2.44", "O–H 1.19", "O–H 1.44", "O–H 1.06", "O–H 1.23"]}]}, "starts_in_the_search": 10659, "series": ["In(OH)₂(H₂O) bound to a metal through O, in which what changes is the group that leaves", "In(OH)₂(H₂O)–OGa(OH)₂(H₂O) with each etchant"], "structures_ang": {"the separate cluster": ["O -1.987 -0.583 0.917", "Ga -0.627 -1.515 0.079", "O 0.881 -1.516 1.182", "O -0.945 -3.170 -0.645", "O -0.030 -0.272 -1.271", "In 0.489 1.699 -0.593", "O 1.682 2.751 -1.837", "O -1.184 2.180 0.454", "O 1.909 0.827 0.859", "H -1.589 1.315 0.685", "H 0.701 -1.820 2.084", "H -1.794 -3.199 -1.111", "H 0.607 -0.650 -1.900", "H 1.179 3.491 -2.214", "H -2.852 -0.763 0.518", "H 1.988 1.332 1.686", "H 1.570 -0.108 1.108"], "the reactants' complex": ["O 0.856 -1.436 2.554", "Ga 0.268 0.326 2.373", "O 1.781 1.410 2.189", "O -0.885 1.014 3.625", "O -0.490 0.176 0.649", "In 0.647 -0.302 -1.124", "O -0.473 1.404 -2.094", "O 2.229 1.120 -0.365", "O 1.859 -0.713 -2.745", "F -2.260 1.800 -0.376", "O -1.080 -1.574 -1.812", "O 1.413 -2.050 0.085", "O -3.351 -0.420 -1.146", "H 1.550 -1.541 3.221", "H 1.620 2.327 2.457", "H -1.643 0.430 3.775", "H 2.142 1.296 0.631", "H -1.219 1.688 -1.462", "H 3.135 0.811 -0.520", "H 1.372 -1.265 -3.375", "H -1.976 -1.174 -1.572", "H 0.087 2.183 -2.236", "H -1.065 -2.461 -1.417", "H -1.201 0.833 0.419", "H 1.281 -1.894 1.080", "H 2.361 -2.207 -0.050", "H -3.929 -0.258 -1.906", "H -3.025 0.480 -0.857"], "saddle 1": ["O 0.308 1.238 2.633", "Ga 0.207 -0.537 2.095", "O -1.524 -1.070 1.618", "O 1.132 -1.667 3.203", "O 0.988 -0.366 0.366", "In 0.181 0.883 -1.207", "O -0.538 -1.015 -2.239", "O 2.351 1.687 -1.494", "O -0.361 2.119 -2.762", "F 1.887 -0.439 -2.658", "O -1.943 0.672 -0.337", "O 0.170 2.548 0.366", "O -1.337 -2.835 -0.431", "H -0.324 1.468 3.329", "H -2.130 -1.216 2.360", "H 0.900 -2.594 3.040", "H 2.521 0.859 -2.038", "H -0.782 -1.736 -1.592", "H 2.886 1.599 -0.689", "H -1.148 1.753 -3.193", "H -1.936 0.029 0.433", "H 0.370 -1.207 -2.582", "H -2.266 1.512 0.026", "H 1.317 -1.206 0.008", "H 0.942 3.130 0.283", "H 0.217 2.147 1.291", "H -0.656 -3.486 -0.206", "H -1.432 -2.268 0.378"], "intermediate 1": ["O 0.405 -0.146 2.388", "Ga -0.062 -1.843 1.760", "O -1.918 -1.956 1.623", "O 0.838 -3.173 2.639", "O 0.426 -1.635 -0.067", "In -0.418 -0.095 -1.385", "O 2.634 0.709 1.084", "O -2.372 -1.073 -0.800", "O -1.261 1.513 -2.437", "F -0.116 -1.336 -3.017", "O 1.663 0.751 -1.416", "O -0.711 1.259 0.448", "O 0.871 3.109 -2.508", "H 0.244 0.008 3.331", "H -2.256 -2.846 1.803", "H 0.459 -4.046 2.454", "H -3.116 -0.450 -0.809", "H 2.895 1.579 1.422", "H -2.311 -1.435 0.145", "H -1.511 1.228 -3.328", "H 1.580 1.685 -1.742", "H 1.868 0.428 1.648", "H 2.049 0.792 -0.494", "H 1.377 -1.738 -0.226", "H -0.340 0.838 1.278", "H -1.652 1.416 0.625", "H 0.738 3.840 -1.887", "H -0.003 2.617 -2.532"], "saddle 2": ["O -2.854 -0.079 -2.588", "Ga -1.446 0.322 -1.468", "O 0.100 0.532 -2.510", "O -1.734 1.834 -0.387", "O -0.907 -1.018 -0.302", "In 1.450 0.246 1.141", "O 2.294 -1.826 1.137", "O 0.516 2.236 0.816", "O 2.080 0.398 -0.937", "F 3.093 1.019 2.066", "O -2.525 1.044 2.175", "O 0.810 -2.973 -0.664", "O -0.123 -0.260 2.368", "H -3.692 -0.122 -2.104", "H 0.081 1.314 -3.082", "H -2.146 2.578 -0.851", "H -0.377 2.167 0.326", "H 1.792 -2.377 0.449", "H 1.074 2.827 0.286", "H 1.296 0.475 -1.617", "H 2.611 -0.368 -1.212", "H 0.094 -2.275 -0.569", "H -2.381 1.381 1.264", "H 3.231 -1.851 0.880", "H -1.079 -0.847 0.641", "H -1.692 0.545 2.350", "H 0.035 -1.112 2.802", "H 0.398 -3.811 -0.407"], "the products' complex": ["O -0.497 1.150 -4.740", "Ga -0.569 0.652 -2.964", "O -1.070 2.040 -1.807", "O 1.079 -0.075 -2.466", "O -1.747 -0.737 -2.541", "In -0.312 -0.539 1.339", "O 0.987 -2.029 2.054", "O 0.469 0.939 2.896", "O -1.120 -1.818 -0.298", "F -1.954 -0.948 2.535", "O 1.349 0.254 0.072", "O -1.443 1.199 0.576", "O 2.513 -0.595 3.668", "H -1.250 1.709 -4.983", "H -0.476 2.805 -1.850", "H 1.819 0.328 -2.944", "H 1.291 0.535 3.296", "H 2.473 -0.911 4.583", "H 0.740 1.788 2.510", "H -0.513 -2.541 -0.525", "H 1.277 0.104 -0.938", "H 0.481 -2.718 2.511", "H 2.205 -0.112 0.345", "H -2.675 -0.458 -2.548", "H -2.403 1.084 0.656", "H -1.269 1.540 -0.379", "H 2.001 -1.269 3.124", "H -1.383 -1.376 -1.185"]}, "run_times": ["search by a learned potential (OrbMol-v2) plus a model of solvation (28 atoms): 798 s on 32 vCPUs (AMD EPYC).", "convergence of saddles, with the descents to their ends, by B3LYP-D4 in C-PCM water, in PySCF, 4 runs (28 atoms): 925 to 2,243 s each on 16 vCPUs (AMD EPYC, Intel Xeon).", "relaxation of the lowest candidates by B3LYP-D4 in C-PCM water, in PySCF, 4 runs (28 atoms): 258 to 674 s each on 16 vCPUs (AMD EPYC, Intel Xeon).", "search by a learned potential (OrbMol-v2) plus a model of solvation, 7 runs (11 to 28 atoms): 79 to 1,155 s each on 16 vCPUs (AMD EPYC).", "vibrations by B3LYP-D4 in C-PCM water, in PySCF, 6 runs (28 atoms): 585 to 1,950 s each on 32 vCPUs (AMD EPYC).", "def2-TZVPD single points in PySCF, in four functionals in SMD water, and in ωB97M-V also in C-PCM and a vacuum, 8 runs (28 atoms): 703 to 1,035 s each on 8 vCPUs (AMD EPYC, Intel Xeon).", "relaxation of the lowest candidates by B3LYP-D4 in C-PCM water, in PySCF, 6 runs (17 atoms): 57 to 318 s each on 8 vCPUs (AMD EPYC, Intel Xeon).", "vibrations by B3LYP-D4 in C-PCM water, in PySCF, 3 runs (17 atoms): 321 to 349 s each on 16 vCPUs (AMD EPYC, Intel Xeon).", "def2-TZVPD single points in PySCF, in four functionals in SMD water, and in ωB97M-V also in C-PCM and a vacuum, 8 runs (2 to 17 atoms): 11 to 508 s each on 4 vCPUs (AMD EPYC, Intel Xeon).", "relaxation of the lowest candidates by B3LYP-D4 in C-PCM water, in PySCF, 9 runs (2 to 11 atoms): 12 to 134 s each on 4 vCPUs (AMD EPYC, Intel Xeon).", "vibrations by B3LYP-D4 in C-PCM water, in PySCF, 5 runs (2 to 11 atoms): 7 to 166 s each on 4 vCPUs (AMD EPYC, Intel Xeon).", "search by a learned potential (OrbMol-v2) plus a model of solvation, 3 runs (2 to 10 atoms): 11 to 220 s each on 4 vCPUs (AMD EPYC)."]}